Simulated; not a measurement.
{"formula": "C24H24O18Yb2", "space_group": "P-1", "property": "orbital make-up of the electronic states", "method": {"name": "r²SCAN+rVV10, with Löwdin's projections of the states", "program": "our DFT code", "known_error": "In our tests on 61 crystals, our DFT code and VASP agreed within 0.05 eV on a centre and 1 point on a share nine times in ten, but another choice of orbitals often changes a share by 10 to 60% of itself, and typically moves a centre by 0.1 eV, or by 0.3 for an early metal's d and 0.7 for a metal's p."}, "notes": ["Our DFT code projects the states on free atoms' orbitals, made orthogonal by Löwdin's method, and our own script averages over energy, so counts and shares are approximate.", "A shell's centre is the mean energy of the middle 80% of its filled states, over all its element's atoms, and its marks are the means around their 10% and 90% points. Its count includes its share of the bonds, so a formally empty shell has one too.", "What a shell has below the lowest energy that is counted, as in the 2s bands of N, O and F, is left out, so its count can be short.", "Energies are from the valence-band top, and states are counted down to −12 eV. A shell may have gaps between its marks, so its centre is a mean and needn't be a level. Weight in a distant band can pull a mark far out, and the centre too.", "The shares of the highest filled and the lowest empty state are means over any states that are degenerate with them. Those within 0.3 eV can differ, since a flatter band nearby can outweigh that state.", "The rest of the states lies in shells that aren't named, such as most elements' outer s, or in no orbital, as between the atoms. Most metals' empty p shells aren't projected on, so their neighbours' counts and shares take in part of that weight.", "The d shell of Yb is wide enough to take in part of the neighbours' states, so its weight in the filled states can be too high.", "These states are calculated without spin–orbit coupling, which would split Yb 4f.", "The remaining notes are on the crystal's structure and ground state.", "r²SCAN binds trivalent Yb too weakly, by about 0.6 eV for each Yb atom beyond its usual error, and divalent YbCl₂ by 0.4, in our tests against measurement. It also puts Yb's filled 4f levels too high, which narrows the gap of a compound of divalent Yb or closes it.", "Beside the open 4f shell of trivalent Ce, Eu or Yb, the gap in r²SCAN+rVV10 usually opens at the 4f levels, and was 4 to 8 times too narrow in our tests on five oxides.", "r²SCAN+rVV10 can choose the wrong magnetic order, or give one to a crystal that really has none."], "caution": "The crystal's structure or ground state is in some doubt; see the notes after the results.", "values": {"filled_shells": {"Yb 5d": {"electrons_per_atom": 1.2, "centre_eV": -4.17, "lower_mark_eV": -7.6, "upper_mark_eV": -1.1}, "Yb 4f": {"electrons_per_atom": 13.0, "centre_eV": -1.55, "lower_mark_eV": -2.5, "upper_mark_eV": -0.5}, "H 1s": {"electrons_per_atom": 0.5, "centre_eV": -5.97, "lower_mark_eV": -8.9, "upper_mark_eV": -2.6}, "C 2p": {"electrons_per_atom": 2.6, "centre_eV": -4.49, "lower_mark_eV": -9.3, "upper_mark_eV": -0.7}, "O 2p": {"electrons_per_atom": 4.8, "centre_eV": -3.44, "lower_mark_eV": -7.5, "upper_mark_eV": -0.8}}, "shares_within_0.3_eV_of_the_valence_band_top_percent": {"C 2p": 62, "O 2p": 25, "Yb 4f": 11, "the rest": 1}, "shares_within_0.3_eV_of_the_conduction_band_bottom_percent": {"Yb 4f": 93, "O 2p": 5, "C 2p": 1, "the rest": 1}, "shares_of_the_highest_filled_state_percent": {"C 2p": 96, "O 2p": 3}, "shares_of_the_lowest_empty_state_percent": {"Yb 4f": 94, "O 2p": 4, "the rest": 1}, "other_spins_edge_below_the_valence_band_top_eV": 0.0, "other_spins_edge_above_the_conduction_band_bottom_eV": 2.54, "top_and_bottom_have_opposite_spins": false}, "structure": {"cell": {"a": 7.87, "b": 9.044, "c": 10.423, "alpha": 71.35, "beta": 72.39, "gamma": 75.39}, "sites": [["Yb", "2i", 0.2342, 0.1994, 0.4959], ["H", "2i", 0.0243, 0.4545, 0.6262], ["H", "2i", 0.1166, 0.7446, 0.8479], ["H", "2i", 0.0579, 1.0055, 0.1715], ["H", "2i", 0.1007, 0.8864, 0.6146], ["H", "2i", 0.2041, 0.6089, 0.0724], ["H", "2i", 0.1568, 0.1133, 0.9129], ["H", "2i", 0.2042, 0.5129, 0.5275], ["H", "2i", 0.3127, 0.8461, 0.5877], ["H", "2i", 0.3881, 0.2622, 0.0983], ["H", "2i", 0.4632, 0.6652, 0.4928], ["H", "2i", 0.4644, 0.4399, 0.3781], ["H", "2i", 0.5262, 0.6414, 0.1602], ["C", "2i", 0.0654, 0.638, 0.9149], ["C", "2i", 0.0494, 0.4243, 0.1254], ["C", "2i", 0.1144, 0.5626, 0.04], ["C", "2i", 0.1064, 0.3438, 0.2578], ["C", "2i", 0.1806, 0.9497, 0.1113], ["C", "2i", 0.2183, 0.7481, 0.3338], ["C", "2i", 0.2343, 1.0084, 0.9679], ["C", "2i", 0.2846, 0.8167, 0.181], ["C", "2i", 0.389, 0.9303, 0.8919], ["C", "2i", 0.4438, 0.743, 0.1058], ["C", "2i", 0.4388, 0.9863, 0.7362], ["C", "2i", 0.4929, 0.7975, 0.9617], ["O", "2i", 0.0555, 0.794, 0.3896], ["O", "2i", 0.0798, 0.2047, 0.3246], ["O", "2i", 0.1513, 0.4181, 0.5879], ["O", "2i", 0.1854, 0.4161, 0.3034], ["O", "2i", 0.2113, 0.9333, 0.5806], ["O", "2i", 0.3248, 0.6436, 0.3997], ["O", "2i", 0.3562, 0.1186, 0.6798], ["O", "2i", 0.444, 0.1026, 0.3309], ["O", "2i", 0.4933, 0.3299, 0.4298]], "relaxed_in": "r²SCAN+rVV10", "starting_structure": "a measured one from the Crystallography Open Database"}, "ground_state": {"method": "r²SCAN+rVV10", "program": "our DFT code", "energy_above_hull_meV_per_atom": 126, "magnetic_order": "ferromagnetic", "kind_of_order_is_decided_in_this_method": false}, "notes_on_the_results": {"notes": ["The remaining notes are on the crystal's structure and ground state.", "Its volume ends 5% smaller than in the measured structure from which it began. The calculation leaves out thermal and zero-point expansion.", "The magnetic order is undecided, since the lowest states are too close to rank with confidence."]}, "run_times": {"this_property": ["Our DFT code, r²SCAN+rVV10 single point with density of states (68 atoms, 48 k-points, 336-point k-mesh for the density of states, spin-polarised): 13 min on 16 vCPUs (AMD EPYC)."]}}